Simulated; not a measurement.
{"formula": "CeB4", "space_group": "P4/mbm", "property": "relaxed structure and ground state", "method": {"name": "PBEsol", "program": "VASP 6.6.1", "in_general": "The crystal is relaxed with density functional theory in VASP, a plane-wave PAW code, using PBEsol, a GGA functional, with spin. DFT starts from a learned potential's guess (PET-MAD or PET-OMat) where that lies near the starting structure, and from the starting structure too where the guess goes far. A few collinear magnetic orders are tried wherever a moment survives, and the relaxation keeps the starting symmetry unless such an order lowers it. All this is at 0 K, for perfectly ordered crystals, without zero-point energy, spin–orbit coupling, a Hubbard U or long-range dispersion forces. VASP gives the energies, forces and stresses, and our own optimiser moves the atoms and the cell, with the stress corrected for the finite cutoff."}, "notes": ["Ce's 4f electrons are in the valence. Functionals often place such levels poorly, and we haven't tested PBEsol on them."], "values": {"volume_Å3_per_atom": 10.27, "density_g_per_cm3": 5.93, "formation_energy_eV_per_atom": -0.631, "band_gap_eV": 0.0, "magnetic_order": "none"}, "structure": {"cell": {"a": 7.129, "c": 4.041}, "sites": [["Ce", "4g", 0.1874, 0.6874, 0], ["B", "4e", 0, 0, 0.2019], ["B", "4h", 0.4122, 0.9122, 0.5], ["B", "8j", 0.0388, 0.1764, 0.5]], "relaxed_in": "PBEsol", "starting_structure": "a measured one from the Crystallography Open Database", "before_relaxation": {"space_group": "P4/mbm", "cell": {"a": 7.203, "c": 4.101}, "sites": [["Ce", "4g", 0.1855, 0.6855, 0], ["B", "4e", 0, 0, 0.202], ["B", "4h", 0.412, 0.912, 0.5], ["B", "8j", 0.0388, 0.1745, 0.5]]}}, "measured": ["Measured at an unlisted temperature: a = 7.203 Å and c = 4.101 Å (Zeitschrift für Naturforschung B 62, 896, 2007; COD 7209492). The relaxed volume is 3.5% smaller. In the measured cell, the relaxed fractional coordinates put every atom within 0.02 Å of its measured place."], "notes_on_the_results": {"notes": ["Relaxed CeB₄: space group P4/mbm, 20 atoms in the primitive cell, 10.27 Å³ per atom, 5.93 g/cm³", "Neighbours: Ce has 18 B at 2.72 to 3.04 Å and 5 Ce (4 at 3.67 and 1 at 3.78 Å). B1 has 5 B (1 at 1.63 and 4 at 1.76 Å) and 4 Ce at 2.72 Å. B2 has 3 B (2 at 1.72 and 1 at 1.77 Å) and 6 Ce (4 at 2.90 and 2 at 3.04 Å). B3 has 5 B (1 at 1.72, 2 at 1.76 and 2 at 1.82 Å) and 4 Ce (2 at 2.76 and 2 at 2.81 Å).", "Formation energy: −0.631 eV per atom, from fcc Ce (space group Fm-3m) and α-rhombohedral B (space group R-3m).", "Magnetism: no moments survive from a start with parallel spins.", "Band gap (PBEsol): none, so it is a metal. The density of states at the Fermi level, averaged over about 0.1 eV, is 0.62 per eV per atom."]}, "run_times": {"this_calculation": ["VASP, PBEsol single point, 2 runs (20 atoms): 65 s (24 k-points, spin-polarised, light settings) and 1.7 min (216 k-points) on 32 vCPUs (AMD EPYC).", "The learned potential PET-OMat, finite-difference Hessian to precondition DFT's relaxation (20 atoms): 12 s on 4 vCPUs (AMD EPYC).", "VASP, PBEsol relaxation (20 atoms, 90 k-points, 4 steps): 2.1 min on 32 vCPUs (AMD EPYC).", "VASP, PBEsol single point with band energies (20 atoms, 216 k-points, bands at 77 k-points): 1.9 min on 32 vCPUs (AMD EPYC).", "Together these used 3.7 vCPU-hours."]}}